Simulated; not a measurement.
{"property": "capture of carriers at a defect's level", "host": "α-quartz SiO₂", "formula": "SiO2", "space_group": "P3_221", "defect": "N on a site of O next to S on a site of O", "symbol": "N_O–S_O", "level": "(0/-1)", "method": "Every value is calculated by DFT, and not measured, in our plane-wave PAW DFT code. Each is under its method's name: the screened hybrid HSE06; DD-r²SCAN, which is r²SCAN with a share of 1/ε∞ = 0.417 of unscreened exact exchange; the middle-range hybrid HISS; or plain r²SCAN, whose gap is too narrow. The cell has 144 sites, on r²SCAN's lattice, with one mean-value k-point and smooth cutoffs centred on 510 eV (HSE06 and HISS) and 540 eV (DD-r²SCAN and r²SCAN). Each charge's start came from a search of many sites, shapes and spins in r²SCAN and HSE06, on an earlier build. HSE06 relaxed those starts. To find two states that a downhill path joins, one charge's structure is then given the other charge and relaxed. Each method relaxed both states at those spins, and followed each along the line through the minima, with closed shells kept unpolarised. Lower electronic states were searched for at both minima's structures, and not at the other points. The points take a looser SCF tolerance than the default, which moved a test's energy by under 0.2 meV. Where the carrier leaves its orbital on the defect, the difference of the two curves is extended as a straight line. Levels have Kumagai and Oba's correction (Phys. Rev. B 89, 195205), and count from that method's own band edges. The ions beyond the cell are added, as a second vibration that a point charge displaces, to the relaxation energies, Huang–Rhys factors, light, barriers and cross-sections. Cross-sections follow Alkauskas, Yan and Van de Walle (Phys. Rev. B 90, 075202), on each method's anharmonic curves. All take HSE06's electron–phonon coupling with the bands within 26 meV of the edge, uncorrected for the cell's charge, and a point charge's Sommerfeld factor at HSE06's harmonic mean mass. That analysis is by our own code. There is no spin–orbit coupling, dispersion term, vibrational entropy or narrowing of the gap by vibrations.", "lab_check": {"result": "This kind missed most of the marks that were set before it was compared with measurements. Only its levels passed. The figures are HSE06's, mostly for Si, Ge and GaN, and no gate oxide or silicon nitride was checked.", "levels": "Passed in HSE06 and DD-r²SCAN, and missed in the other two. 55 of 57 were found, and missed by 0.13 eV on average (10% of the gap), and by up to 0.67. DD-r²SCAN's missed by 0.13, HISS's by 0.18 and r²SCAN's by 0.28. Differences within a host missed by 0.14 eV, which is 90% of their mean size, though those over 0.2 eV had the right sign in 93% of pairs. The only three in oxides (Ga₂O₃ and ZnO) were all about 0.4 eV too shallow (34 to 71% of their depth). HSE06's gaps of GaN and AlN are 8% too narrow, and the other hybrids' 5 to 16% too wide. Oxides' gaps may be further off.", "relaxation_energies": "Missed. 20 were too large by 0.17 eV on average (53% of the measured mean), as an offset and not a factor, and the other hybrids' were larger still. In GaN about 0.07 eV of that comes from how the measured ones are defined. Changes within a host were good to 28%, and those over 0.1 eV had the right sign in 96% of pairs. Ten phonon energies were 37% too low, largely as they leave out the ions beyond the cell.", "light": "Missed. All 16 energies were too low, by 0.45 eV on average (17%; DD-r²SCAN's missed by 12% and HISS's by 11%) and by up to 1.3 in ZnO, though changes over 0.2 eV within a host all had the right sign. Ten widths in GaN were within 11% on average, but their order was unreliable.", "cross_sections": "Missed badly. 30 of 44 got a value. The 16 that release under three times their relaxation energy were off by a median factor of 10, and by up to 10⁵. The other 14 were off by a median factor of about 6,000, and by up to 10¹⁰ or more, nearly all too low, as were all 7 at attractive centres.", "barriers": "Missed. The cross-sections' own had a value for only 11, which missed by 0.02 eV on average, or as much as their size. Of the 16 classical barriers on the curves, 8 were under 0.1 eV, and the rest were 0.12 to 2.3 eV. So a high barrier or a small cross-section here doesn't show that the real capture is slow."}, "known_error": "A random sample, of 69 levels of 25 defects, was repeated in HSE06 in a cell about twice as large, at one k-point. In gaps over 2 eV the levels moved by 0.3% of the gap on average, the relaxation energies by 1.5% of their mean and the barriers by 5% of theirs. In narrower gaps those were 1.3%, 7% and 27%, the last mostly in a few cases. Cross-sections typically moved under twofold, but at worst by over 10⁵ (in Ge). By the later, fuller set of those repeats, about one in nine distances between the minima, and one in seven Huang–Rhys factors, moved by 10% or more. Searching 26 crossings in all coordinates changed their barriers by about 20% of their mean, and lowered 5 by over 0.1 eV. In a small cell, VASP's HSE06 repeated 172 sums of the two relaxation energies to 0.3% of their mean in the wider gaps, and to 0.5% in the narrower. In one more it ended in another electronic state, and was 55% higher. A barrier that rests on an extended curve is rough. Searching 61 defects again, with three times the random moves, found a lower state at 7 of their 183 stable charges (4%).", "definitions": "Q is the mass-weighted distance along the straight line from the higher charge's minimum (x = 0) to the lower's (x = 1). A charge's relaxation energy is its energy at the other's structure above its own minimum. Its phonon energy is from the cell's curvature along Q about that minimum, and its Huang–Rhys factor counts the phonons in its relaxation. A barrier on the curves is the least classical energy at which the two states meet, with the carrier at its band's edge. Tunnelling or a crossing off the line can make a real activation energy far lower, and a repulsive centre's field adds to it. Marcus's is (released − λ)²/4λ, for the mean relaxation energy λ, where the two are within twofold. A capture is inverted if it releases more than the final charge's relaxation energy. Light's energies are vertical ones, between the level and that band's edge. They're given where they lie in the gap and both charges keep the carrier on the defect, and don't show that it glows. A width is at half height, for a Gaussian. It takes one vibration along the line for all those in the cell, and so is narrower than they would give wherever soft and stiff ones both take part. A cross-section is for direct capture by many phonons alone, into one final structure, and is the coefficient over √(3kT/m), with the density-of-states mass. It leaves out capture through excited or hydrogen-like states, other vibrations, Auger capture and light, so a real one can be far larger. The carrier is taken to be in its band, though many oxides trap holes by themselves. A host's atom between the sites, with an empty site beside it, has sometimes just swung aside by about 1 Å, with its bonds whole. A small v is a vacancy.", "notes_with_values_in_HSE06_unless_they_name_another_method": ["Some of these results are doubtful; see the notes after them."], "band_gap_eV": {"HSE06": 7.82, "DD-r²SCAN": 10.58, "HISS": 8.97, "r²SCAN": 6.61}, "level_above_valence_band_eV": {"HSE06": 3.86, "DD-r²SCAN": 5.67, "HISS": 4.58, "r²SCAN": 3.06}, "distance_between_the_minima_u½Å": {"HSE06": 2.64, "DD-r²SCAN": 2.51, "HISS": 2.5, "r²SCAN": 2.72}, "longest_move_of_an_atom_Å": {"HSE06": 0.19, "DD-r²SCAN": 0.18, "HISS": 0.17, "r²SCAN": 0.2}, "part_of_each_relaxation_energy_from_ions_beyond_the_cell_eV": 0.33, "states": [{"charge": 0, "net_spin_μB": 1, "structure_in_HSE06": "One N lies 0.34 Å from a 2-fold site of O, with 2 Si at 1.68 to 1.69 Å. One S lies 0.62 Å from a 2-fold site of O, with 2 Si at 2.09 Å. Those two atoms are 2.79 Å apart.", "relaxation_energy_eV": {"HSE06": 1.16, "DD-r²SCAN": 1.3, "HISS": 1.27, "r²SCAN": 1.09}, "phonon_energy_meV": {"HSE06": 32, "DD-r²SCAN": 35, "HISS": 35, "r²SCAN": 30}, "Huang_Rhys_factor": {"HSE06": 29.0, "DD-r²SCAN": 30.0, "HISS": 29.0, "r²SCAN": 28.0}}, {"charge": -1, "net_spin_μB": 0, "structure_in_HSE06": "One N lies 0.48 Å from a 2-fold site of O, with 2 Si at 1.61 to 1.62 Å. One S lies 0.60 Å from a 2-fold site of O, with 2 Si at 2.04 to 2.14 Å. Those two atoms are 3.08 Å apart.", "relaxation_energy_eV": {"HSE06": 1.26, "DD-r²SCAN": 1.35, "HISS": 1.33, "r²SCAN": 1.21}, "phonon_energy_meV": {"HSE06": 34, "DD-r²SCAN": 38, "HISS": 37, "r²SCAN": 32}, "Huang_Rhys_factor": {"HSE06": 30.0, "DD-r²SCAN": 30.0, "HISS": 29.0, "r²SCAN": 30.0}}], "electron_capture": {"reaction": "N_O–S_O(0) + e⁻ → N_O–S_O(-1)", "centre": "neutral", "energy_released_eV": {"HSE06": 3.97, "DD-r²SCAN": 4.91, "HISS": 4.39, "r²SCAN": 3.55}, "barrier_on_the_curves_eV": {"DD-r²SCAN": "over 2.5"}, "Marcus's_barrier_eV": {"HSE06": 1.57, "DD-r²SCAN": 2.42, "HISS": 1.83, "r²SCAN": 1.26}, "emitted_light_eV": {"HSE06": 2.71, "DD-r²SCAN": 3.56, "HISS": 3.06, "r²SCAN": 2.34}, "its_width_at_0_K_eV": {"HSE06": 0.63, "DD-r²SCAN": 0.66, "HISS": 0.65, "r²SCAN": 0.62}, "absorbed_light_that_frees_the_carrier_eV": {"HSE06": 5.13, "DD-r²SCAN": 6.21, "HISS": 5.67, "r²SCAN": 4.63}, "doubts_on_the_cross_section": "In HSE06 the capture releases over three times its relaxation energy, where one vibration gives far too little, and other routes usually take over.", "direct_multiphonon_cross_section_at_300_K_cm²": {"HSE06": "under 1e-24", "DD-r²SCAN": "under 1e-24", "HISS": "under 1e-24", "r²SCAN": 1.8e-24}, "in_HSE06": {"coupling_eV_per_u½Å": 0.0054, "coupling_taken_at": "N_O–S_O(-1)", "Sommerfeld_factor_at_300_K": 1.0}}, "hole_capture": {"reaction": "N_O–S_O(-1) + h⁺ → N_O–S_O(0)", "centre": "attractive", "energy_released_eV": {"HSE06": 3.86, "DD-r²SCAN": 5.67, "HISS": 4.58, "r²SCAN": 3.06}, "barrier_rests_on_an_extended_curve_in": "HSE06, DD-r²SCAN and HISS", "barrier_on_the_curves_eV": {"DD-r²SCAN": "over 2.5", "HISS": "over 2.5"}, "Marcus's_barrier_eV": {"HSE06": 1.44, "DD-r²SCAN": "over 2.5", "HISS": 2.06, "r²SCAN": 0.8}, "emitted_light_eV": {"HSE06": 2.69, "DD-r²SCAN": 4.37, "HISS": 3.31, "r²SCAN": 1.97}, "its_width_at_0_K_eV": {"HSE06": 0.6, "DD-r²SCAN": 0.64, "HISS": 0.63, "r²SCAN": 0.58}, "absorbed_light_that_frees_the_carrier_eV": {"HSE06": 5.11, "DD-r²SCAN": 7.02, "HISS": 5.91, "r²SCAN": 4.27}, "doubts_on_the_cross_section": "In HSE06 the capture releases over three times its relaxation energy, where one vibration gives far too little, and other routes usually take over. An attractive centre often captures much faster through its hydrogen-like states.", "direct_multiphonon_cross_section_at_300_K_cm²": {"HSE06": "under 1e-24", "DD-r²SCAN": "under 1e-24", "HISS": "under 1e-24", "r²SCAN": 5.7e-21}, "in_HSE06": {"coupling_eV_per_u½Å": 0.0063, "coupling_taken_at": "N_O–S_O(0)", "Sommerfeld_factor_at_300_K": 63.0}}, "agreement_between_methods": {"the_level_lies": {"in the gap's lower half": "HSE06 and r²SCAN", "in the gap's upper half": "DD-r²SCAN and HISS"}, "the_lower_barrier_on_the_curves_is": {"the electron's": "HSE06, HISS and r²SCAN", "neither, within 0.05 eV or both too high": "DD-r²SCAN"}, "the_electron's_capture_is": {"inverted": "HSE06, DD-r²SCAN, HISS and r²SCAN"}, "the_hole's_capture_is": {"inverted": "HSE06, DD-r²SCAN, HISS and r²SCAN"}, "range_of_λ_among_the_hybrids_as_percent_of_its_mean": 9}, "atoms_in_HSE06": {"orbital_that_takes_the_carrier": "By Löwdin's projections at x = 0.5 and one k-point, which can make like atoms differ, it has 66% on N1 (mostly p) and 18% on S1 (mostly p), and 0% on the half of the atoms that is furthest from the defect.", "columns": "atom | place at x = 0, in Å from the defect's middle | move to x = 1, in Å | moments at x = 0 and 1, in μB | Bader charges likewise", "nearest_atoms": ["N1 | -0.33 -0.39 1.30 | -0.08 0.02 0.13 | 0.66 0.00 | -1.72 -2.31", "Si1 | -1.28 0.11 0.00 | 0.12 -0.01 0.07 | 0.04 0.00 | 3.20 3.19", "Si3 | 0.50 2.37 -1.94 | -0.02 0.01 -0.04 | 0.02 0.00 | 3.24 3.23", "O1 | 0.50 -2.90 0.53 | -0.04 0.03 0.02 | 0.00 0.00 | -1.68 -1.68", "O2 | -2.22 -0.99 -0.72 | 0.07 0.01 0.02 | 0.00 0.00 | -1.68 -1.68"]}, "curves_in_HSE06": {"columns": "x | Q in u½Å | the cell's energy in eV above its own minimum, of N_O–S_O(0) | of N_O–S_O(-1). Brackets mark a point that the curve leaves out, as one charge's electrons are changing their state there or before it, and a dash one that wasn't obtained.", "points": ["-1.73 | -4.57 | 2.596 | 6.396", "-1.27 | -3.35 | 1.400 | 4.543", "-0.83 | -2.20 | 0.601 | 3.022", "-0.41 | -1.07 | 0.142 | 1.806", "0.00 | 0.00 | 0.000 | 0.926", "0.25 | 0.66 | 0.054 | 0.525", "0.50 | 1.32 | 0.213 | 0.235", "0.75 | 1.98 | 0.474 | 0.059", "1.00 | 2.64 | 0.832 | 0.000", "1.39 | 3.66 | 1.557 | 0.142", "1.79 | 4.73 | 2.504 | 0.601", "2.21 | 5.83 | (3.628) | 1.399", "2.65 | 6.99 | – | 2.596"]}, "host_crystal": {"primitive_cell_Å": ["4.9192 0.0000 0.0000", "-2.4596 4.2602 0.0000", "0.0000 0.0000 5.4160"], "supercell_matrix": [[-2, 1, 0], [-2, -3, 0], [2, 1, 2]], "nearest_image_Å": 13, "means_over_directions_in_r²SCAN": {"optical_permittivity": 2.4, "static_permittivity": 4.5, "mean_longitudinal_optical_phonon_meV": 124}, "masses_of_one_band_and_valley_in_HSE06": {"electron": {"density_of_states": 0.49, "harmonic_mean": 0.49}, "hole": {"density_of_states": 4.2, "harmonic_mean": 3.0}}}, "notes_on_the_results": {"notes_with_values_in_HSE06_unless_they_name_another_method": ["This N_O–S_O(-1) lies 0.14 eV above the lowest that was found at that charge, and so is metastable. The level between the two charges' lowest states is at 3.72 eV from the valence band's edge.", "A level that involves a strongly relaxed state can depend on the cell. "]}, "run_times": ["HSE06 relaxation and search for lower electronic states in our DFT code, 4 runs (144 atoms): 20 to 29 s each on one H100.", "HSE06 in our DFT code: both charges' relaxations, the points of both curves, and the searches for lower electronic states (144 atoms): 128 s on one H100.", "HSE06 relaxation of the perfect supercell, and band edges in the primitive cell, in our DFT code (144 atoms): 15 s on one H200.", "HSE06 electron–phonon couplings with the band edges in our DFT code (144 atoms): 125 s on one H100.", "DD-r²SCAN in our DFT code: both charges' relaxations, the points of both curves, and the searches for lower electronic states (144 atoms): 204 s on one H100.", "DD-r²SCAN relaxation of the perfect supercell, and band edges in the primitive cell, in our DFT code (144 atoms): 14 s on one H200.", "HISS in our DFT code: both charges' relaxations, the points of both curves, and the searches for lower electronic states (144 atoms): 232 s on one H100.", "HISS relaxation of the perfect supercell, and band edges in the primitive cell, in our DFT code (144 atoms): 24 s on one H200.", "r²SCAN in our DFT code: both charges' relaxations, the points of both curves, and the searches for lower electronic states (144 atoms): 421 s on 32 vCPUs (Intel Xeon 6975P-C).", "r²SCAN relaxation of the perfect supercell, and band edges in the primitive cell, in our DFT code (144 atoms): 10 s on 32 vCPUs (AMD EPYC)."]}